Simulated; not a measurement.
{"formula": "La3NiWO6S3", "space_group": "P6_3/m", "property": "plasma frequency and Fermi velocity", "method": {"name": "r²SCAN", "program": "The DFT code and BoltzTraP2 26.3.1", "known_error": "In our tests on 28 metals, its plasma frequencies missed the measured ones by 13% in the median and were mostly too high, most of all in the magnets Fe and FeSn, at 1.7 and 2.6 times the measured."}, "notes": ["These are the figures of the magnetic order that is given, and can change much with that order.", "The remaining notes are on the crystal's structure and ground state.", "Without a U, r²SCAN can turn an insulating oxide or halide with moments into a metal.", "r²SCAN can give a metal moments that are too large, or that the real one lacks, and can choose the wrong order."], "caution": "Some of these results are doubtful; see the notes after them.", "values": {"plasma_frequency_eV": null, "rms_fermi_velocity_1e5_m_per_s": null, "resistivity_times_mean_free_path_1e-16_ohm_m2": null, "spin_polarisation_of_current_percent": null}, "structure": {"cell": {"a": 9.415, "c": 5.526}, "sites": [["La", "6h", 0.4056, 0.0896, 0.25], ["Ni", "2b", 0, 0, 0], ["W", "2c", "1/3", "2/3", 0.25], ["O", "12i", 0.1627, 0.5273, 0.0257], ["S", "6h", 0.0451, 0.8265, 0.25]], "relaxed_in": "r²SCAN", "starting_structure": "a calculated one from the Alexandria database"}, "ground_state": {"method": "r²SCAN", "program": "dft", "energy_above_hull_meV_per_atom": 0, "magnetic_order": "ferromagnetic", "kind_of_order_is_decided_in_this_method": false}, "notes_on_the_results": {"notes": ["The sums over the Fermi surface are at 300 K, without spin–orbit coupling. The plasma frequency is Drude's, unscreened. All electrons are taken to have one mean free path λ, which isn't calculated. Correlations that make electrons heavier are left out. The figures below failed a check, so they are only a guide, and aren't given as values.", "The plasma frequency is 0.08 eV in the ab plane and 1.20 along c, with a root mean square of 0.70. The root-mean-square velocity is 1.90 × 10⁵ m/s.", "The resistivity times λ is 9600 × 10⁻¹⁶ Ω m² in the ab plane and 72.3 along c, with a harmonic mean of 214. A product of over 999 isn't given as a value, since it is only rough, and the k-mesh's noise can make it far too low.", "The mean plasma frequency is 0.70 eV for the majority spin and 0.00 eV for the minority spin, which add in squares. In these sums the two spins have 0.08 and 0.00 states per eV and atom. With one relaxation time, the current's spin polarisation is 100%, in favour of the majority spin.", "A plasma frequency under 0.2 eV may be mostly the k-mesh's noise.", "These figures fail our check of the slopes at some points, where the interpolated ones are about 16% too shallow.", "The remaining notes are on the crystal's structure and ground state.", "The magnetic order is undecided, since the lowest states are too close to rank with confidence."]}, "run_times": {"this_property": ["r²SCAN single point with band energies, 44 runs (28 atoms, 324 k-points, spin-polarised): from 39 s (bands at 25 k-points) to 6.6 min (bands at 320 k-points) on 16 vCPUs, summing to 88 min.", "BoltzTraP2, band interpolation and Boltzmann transport, 6 runs (28 atoms, 6 bands): from 2 s (25 irreducible k-points) to 72 s (3,120 irreducible k-points) on 4 vCPUs (AMD EPYC), summing to 90 s.", "BoltzTraP2, band interpolation and Boltzmann transport (28 atoms, 6 bands, 8,670 irreducible k-points): 5.2 min on 32 vCPUs (Intel Xeon).", "Together these used 26 vCPU-hours."]}}